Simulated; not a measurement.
{"formula": "RhPt2Cu", "space_group": "I4/mmm", "property": "relaxed structure and formation energy", "method": {"name": "r²SCAN", "program": "dft", "known_error": "On alloys and other crystals with few anions or none in our tests, it missed measured formation enthalpies by 0.05 eV per atom and volumes by 1.5% on average. Its competing phases and elements may have used any of our builds. Put on one zero, their energies agreed within 0.13 meV per atom in nine of ten, but about one magnetic run in fifty ended in another state."}, "notes": ["A learned potential took the relaxation's first steps, and DFT finished it. No distortion of lower symmetry was looked for, except any that an order of spins or orbitals brings, so the crystal may be unstable against one.", "The values with spin–orbit coupling rest on a further run, with no atom moved and the spins started along c. All the others leave it out.", "The hull is built from a list of measured and predicted phases of these elements, in the same method. Most of those were relaxed by a learned potential and then loosely by DFT, which in a few left the potential's cell as it was.", "In our tests the cohesive energies of 22 transition metals missed by 0.4 eV per atom on average, and a compound carries its elements' errors in proportion.", "The states at the Fermi level are averaged over about 0.1 eV.", "The formation energy is relative to fcc Rh, fcc Pt and fcc Cu."], "caution": "Some of these results are doubtful; see the notes after them.", "values": {"formation_energy_eV_per_atom": -0.091, "energy_above_hull_meV_per_atom": 29, "cohesive_energy_eV_per_atom": 5.26, "band_gap_eV": 0.0, "states_at_fermi_level_per_eV_per_atom": 1.01, "unenhanced_sommerfeld_coefficient_mJ_per_K2_per_mol_of_atoms": 2.39, "density_g_per_cm3": 16.46, "volume_Å3_per_atom": 14.04, "magnetic_order": "ferromagnetic", "kind_of_order_is_decided_in_this_method": false, "net_moment_μB_per_formula_unit": 0.39, "formation_energy_with_spin_orbit_eV_per_atom": -0.089, "band_gap_with_spin_orbit_eV": 0.0, "dimensions_of_bonding": 3, "is_polar": false, "nearest_neighbours_Å": {"Pt–Cu": 2.7, "Rh–Pt": 2.7}, "neighbours": {"Rh": "8 Pt at 2.70 Å and 4 Cu at 2.71 Å [cuboctahedron]", "Pt": "4 Rh at 2.70 Å, 4 Cu at 2.70 Å and 4 Pt at 2.71 Å [cuboctahedron]", "Cu": "8 Pt at 2.70 Å and 4 Rh at 2.71 Å [cuboctahedron]"}, "shortest_distances_of_other_pairs_Å": {"Rh–Rh": 3.84, "Cu–Cu": 3.84}, "lowest_mixture_of_other_formulas": [{"formula": "Pt3Cu", "space_group": "Cmmm", "share_of_atoms": 0.438, "formation_energy_eV_per_atom": -0.141, "structure_is_from": "Alexandria"}, {"formula": "PtCu", "space_group": "R-3m", "share_of_atoms": 0.281, "formation_energy_eV_per_atom": -0.184, "structure_is_from": "the Materials Project"}, {"formula": "Rh8Pt", "space_group": "I4/mmm", "share_of_atoms": 0.281, "formation_energy_eV_per_atom": -0.012, "structure_is_from": "Alexandria"}], "energy_above_that_mixture_meV_per_atom": 26}, "structure": {"cell": {"a": 3.838, "c": 7.622}, "sites": [["Rh", "2a", 0, 0, 0], ["Pt", "4d", 0, 0.5, 0.25], ["Cu", "2b", 0, 0, 0.5]], "relaxed_in": "r²SCAN", "before_relaxation": {"source": "a calculated one from the Alexandria database", "space_group": "I4/mmm", "cell": {"a": 3.877, "c": 7.708}, "sites": [["Rh", "2a", 0, 0, 0], ["Pt", "4d", 0, 0.5, 0.25], ["Cu", "2b", 0, 0, 0.5]]}}, "notes_on_the_results": {"notes": ["The crystal lies 29 meV per atom above another structure of this formula, one from Alexandria in space group Cmmm. That structure has a formation energy of −0.120 eV per atom and 14.0 Å³ per atom, and is listed with 4 atoms in its primitive cell. On its own mesh of k-points, that structure's gap is zero in r²SCAN.", "The magnetic order is undecided, since the lowest states are too close to rank with confidence. DFT often gives a metal weak moments that the real one lacks, so this one's may not be real.", "Its states at the Fermi level have no value with spin–orbit coupling, since the ground state and the further runs with it and without it don't all have the same net moment, which may or may not be the coupling's doing.", "The moments vanish in a run with spin–orbit coupling, so the magnetic order that is given may exist only without it."]}, "run_times": {"relaxation_and_ground_state": ["The learned potential PET-MAD, first guess at the structure, which DFT may not use (4 atoms): 15 s on 4 vCPUs (AMD EPYC).", "r²SCAN single point, 4 runs: from 5 s (4 atoms, 600 k-points, light settings) to 26 s (8 atoms, 300 k-points, spin-polarised, light settings) on 4 vCPUs (Intel Xeon), summing to 47 s.", "r²SCAN relaxation (4 atoms, 800 k-points, spin-polarised, 4 steps): 26 s on 4 vCPUs (Intel Xeon).", "r²SCAN relaxation, 3 runs (4 atoms, 3,456 k-points, 5 steps): from 14 s to 30 s (spin-polarised) on 16 vCPUs (Intel Xeon), summing to 65 s.", "r²SCAN single point, 2 runs (8 atoms, 300 k-points, spin-polarised, light settings): 42 to 85 s each on 4 vCPUs.", "r²SCAN single point with band energies (4 atoms, 3,456 k-points, bands at 301 k-points, spin-polarised): 18 s on 16 vCPUs (Intel Xeon).", "r²SCAN single point with density of states (4 atoms, 15×15×15 k-mesh, spin-polarised): 24 s on 16 vCPUs (Intel Xeon).", "r²SCAN+SOC single point with density of states, 2 runs (4 atoms, 15×15×15 k-mesh): 51 to 84 s each on 16 vCPUs (Intel Xeon).", "r²SCAN+SOC single point with density of states (4 atoms, 15×15×15 k-mesh): 7.3 min on 16 vCPUs (Intel Xeon).", "Together these used 3.3 vCPU-hours."]}}